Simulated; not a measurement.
{"formula": "BaAgP", "space_group": "P6_3/mmc", "property": "phonon spectrum", "method": {"name": "harmonic phonons by finite displacements in r²SCAN+rVV10", "program": "The DFT code for the forces and phonopy 4.13 for the interpolation, with our own scripts for the force constants and sums", "known_error": "In our tests of r²SCAN on insulators without moments, the highest optical frequency at Γ, without any longitudinal shift, was typically 1.3% from the measured one (91 crystals) and the entropy at 298 K 1.2% (62), with nine in ten within about 6 and 4%, but one soft polar mode was 30% too low."}, "notes": ["The force constants are from frozen waves at 8 distinct wavevectors, on a superlattice that is at least 15 Å across.", "The LO–TO splitting is from Born charges and ε∞ found by perturbation theory with r²SCAN.", "The optical frequencies at Γ are without the shift of the longitudinal modes.", "The sums over the modes are given whether or not the crystal survives to each temperature, and leave out anharmonicity and thermal expansion.", "An instability between the calculated wavevectors could be missed, as could a weak one to a uniform strain.", "The Debye temperature is that of a Debye spectrum with the same mean frequency, and can lie far from the usual one, which rests on the sound waves.", "The dispersion's lines are in the reciprocal axes of the conventional cell, and run from Γ up to the wave that doubles the primitive cell. A point with * is interpolated, which is least sure for the lowest branches, and can make a real mode imaginary. At ζ = 0 the longitudinal modes have their shift for that direction."], "caution": "The crystal's structure or ground state is in some doubt; see the notes after the results.", "values": {"has_imaginary_modes": false, "highest_frequency_cm-1": 289, "optical_frequencies_at_gamma_cm-1": [72, 72, 76, 76, 88, 101, 101, 108, 125, 132, 183, 215, 215, 226, 226], "highest_longitudinal_frequency_at_gamma_cm-1": 261, "frequencies_at_zone_boundary_cm-1": {"A": [42, 42, 42, 42, 64, 64, 94, 94, 94, 94, 116, 116, 199, 199, 221, 221, 221, 221], "M": [59, 62, 73, 80, 80, 81, 92, 93, 106, 108, 119, 127, 130, 139, 254, 258, 268, 277], "L": [68, 68, 75, 75, 76, 76, 89, 89, 111, 111, 122, 122, 134, 134, 256, 256, 273, 273]}, "dispersion_cm-1": {"(ζ, 0, 0)": {"ζ = 0": [0, 0, 0, 72, 72, 76, 76, 88, 101, 107, 108, 125, 132, 183, 215, 226, 226, 261], "ζ = 1/8*": [26, 28, 47, 69, 73, 77, 80, 95, 100, 106, 108, 126, 127, 178, 224, 233, 236, 263], "ζ = 1/4*": [47, 48, 65, 77, 77, 79, 85, 99, 104, 106, 109, 122, 127, 165, 242, 246, 253, 269], "ζ = 3/8*": [58, 60, 70, 74, 79, 80, 95, 99, 104, 106, 117, 125, 126, 149, 252, 254, 264, 275], "ζ = 1/2": [59, 62, 73, 80, 80, 81, 92, 93, 106, 108, 119, 127, 130, 139, 254, 258, 268, 277]}, "(ζ, ζ, 0)": {"ζ = 0": [0, 0, 0, 72, 72, 76, 76, 88, 101, 107, 108, 125, 132, 183, 215, 226, 226, 261], "ζ = 1/6": [54, 55, 64, 75, 78, 79, 96, 101, 103, 105, 109, 121, 127, 160, 245, 249, 259, 273], "ζ = 1/4*": [65, 69, 71, 71, 81, 81, 96, 103, 103, 114, 118, 121, 128, 140, 253, 254, 274, 284], "ζ = 1/3": [67, 70, 70, 81, 83, 83, 86, 107, 109, 109, 121, 121, 130, 130, 256, 256, 280, 289], "ζ = 1/2": [59, 62, 73, 80, 80, 81, 92, 93, 106, 108, 119, 127, 130, 139, 254, 258, 268, 277]}, "(0, 0, ζ)": {"ζ = 0": [0, 0, 0, 72, 72, 76, 76, 88, 101, 101, 108, 132, 183, 209, 215, 215, 226, 226], "ζ = 1/8*": [11, 11, 18, 67, 67, 81, 81, 87, 101, 101, 109, 130, 185, 208, 216, 216, 226, 226], "ζ = 1/4*": [22, 22, 34, 60, 60, 82, 86, 86, 99, 99, 110, 126, 189, 206, 217, 217, 225, 225], "ζ = 3/8*": [33, 33, 50, 51, 51, 75, 90, 90, 97, 97, 113, 121, 194, 203, 219, 219, 223, 223], "ζ = 1/2": [42, 42, 42, 42, 64, 64, 94, 94, 94, 94, 116, 116, 199, 199, 221, 221, 221, 221]}}, "density_of_states": {"bin_width_cm-1": 20, "percent_of_modes": [0, 1, 6, 20, 19, 17, 11, 3, 1, 0, 0, 2, 11, 7, 2]}, "mean_frequency_cm-1": 132, "mean_frequency_by_element_cm-1": {"Ba": 88, "Ag": 95, "P": 211}, "debye_temperature_of_the_mean_frequency_K": 252, "widest_gap_cm-1": 6, "branch_groups": [{"branches": 14, "range_cm-1": [0, 209], "kinetic_energy_percent": {"Ba": 43, "Ag": 41, "P": 16}}, {"branches": 4, "range_cm-1": [215, 289], "kinetic_energy_percent": {"P": 94}}], "zero_point_energy_meV_per_atom": 24.5, "vibrational_free_energy_meV_per_atom": {"50 K": 23, "100 K": 18, "200 K": -8, "298 K": -44, "600 K": -200, "1000 K": -466}, "vibrational_entropy_J_per_K_mol_atoms": {"50 K": 6.1, "100 K": 16.4, "200 K": 30.9, "298 K": 40.3, "600 K": 57.3, "1000 K": 70.0}, "isochoric_heat_capacity_J_per_K_mol_atoms": {"50 K": 11.1, "100 K": 18.5, "200 K": 22.8, "298 K": 23.9, "600 K": 24.7, "1000 K": 24.8}, "isochoric_specific_heat_at_298_K_J_per_g_K": 0.26, "mean_on_site_force_constant_N_per_m": {"Ba": 69, "Ag": 66, "P": 89}, "rms_displacement_along_one_axis_at_298_K_Å": {"Ba": 0.097, "Ag": 0.103, "P": 0.098}, "rms_displacement_along_one_axis_at_0_K_Å": {"Ba": 0.039, "Ag": 0.043, "P": 0.055}, "rms_displacement_by_axis_at_298_K_Å": {"Ba": {"c": 0.096, "perpendicular to c": 0.097}, "Ag": {"c": 0.108, "perpendicular to c": 0.101}, "P": {"c": 0.123, "perpendicular to c": 0.083}}}, "structure": {"cell": {"a": 4.482, "c": 8.865}, "sites": [["Ba", "2a", 0, 0, 0], ["Ag", "2c", "1/3", "2/3", 0.25], ["P", "2d", "1/3", "2/3", 0.75]], "relaxed_in": "r²SCAN+rVV10", "starting_structure": "a measured one from the Crystallography Open Database"}, "ground_state": {"method": "r²SCAN+rVV10", "program": "dft", "energy_above_hull_meV_per_atom": 0, "magnetic_order": "none"}, "notes_on_the_results": {"notes": ["The zone's boundary is listed only where a wave doubles the cell. The softest mode there has 52% of its kinetic energy on Ba and 39% on Ag, and moves the atoms mostly perpendicular to c.", "The remaining notes are on the crystal's structure and ground state.", "In r²SCAN+rVV10, a gap as narrow as this crystal's is often half the real one, or less."]}, "run_times": {"this_property": ["r²SCAN+rVV10 single point (6 atoms, 648 k-points): 16 s on 4 vCPUs (Intel Xeon).", "r²SCAN+rVV10 single point, 26 runs: from 16 s (6 atoms, 648 k-points) to 8.4 min (36 atoms, 108 k-points) on 16 vCPUs, summing to 46 min.", "r²SCAN DFPT permittivity and Born charges with their ground state (6 atoms, 196 k-points, 484-point k-mesh for the density and further k-points of its own for the field's response): 2.6 min on 4 vCPUs (Intel Xeon Platinum 8375C).", "phonopy, phonon spectrum and thermal properties from given force constants (6 atoms): 2 s on 4 vCPUs (AMD EPYC).", "phonopy, phonon density of states from given force constants (6 atoms): 1 s on 4 vCPUs (AMD EPYC).", "phonopy, phonon dispersion from given force constants (6 atoms): 1 s on 4 vCPUs (AMD EPYC).", "Together these used 13 vCPU-hours."]}}